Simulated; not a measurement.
{"material": "amorphous Hf₄₆Si₃₀Zr₁₅Y₉ oxide", "family": "amorphous high-κ oxides", "design": {"base": "Hf", "second": "Zr", "second_percent": 15, "third": "Y", "third_percent": 9, "fourth": "Si", "fourth_percent": 30, "nitrogen": 0}, "nominal_atomic_percent": {"Hf": 15.57, "O": 66.16, "Si": 10.15, "Y": 3.05, "Zr": 5.08}, "method": "One cell of this glass, which learned potentials quenched from the melt and DFT then relaxed. One cell's values scatter about the glass's. Springs kept the hot anions from pairing. So fast a quench leaves more disorder than a real glass has, and the composition may really crystallise or unmix. VASP then calculated the cells in r²SCAN+rVV10 at one k-point, without spin. A cell counts as relaxed if no force is over 0.15 eV/Å. A learned potential proposes how the ions follow a strain or a field, and directions in which it slides are pinned. That can leave one cell's modulus a fifth too high. The moduli are Voigt's averages, an upper bound. Neighbours are counted within 1.32 times the cation's usual distance to its three nearest anions, and their means are over the cations. The mean bond length averages each kind of bond's median. The formation energy is from the elements' crystals and molecules, whose runs had their own cutoff and k-meshes, with no correction. The electrons' responses are plain r²SCAN's. The spectrum is of independent electrons on a finer mesh, with the empty bands raised by HSE06's shift. Tauc's line is fitted where α is 30,000 to 200,000 per cm, and no gap is given where it ends well below the cells' lowest transitions. The index is at 633 nm, from ε∞ in a finite field, with that spectrum's dispersion.", "check_against_measurements": {"summary": "Against measurements on dense films and bulk glasses of oxides and oxynitrides, this method's mean error, and its root-mean-square error in a change, were: density 1% low and 5% (45 cases); Young's modulus 18% low and 21% (29 cases); index 1% high and 3% (34 cases); dielectric constant κ 3% low and 37% (76 cases); Tauc gap 13% low and 23% (31 cases, and 1 with no value). Over amorphous materials of all sorts, they were 1% high and 2% for 50 bond lengths, and 1% high and 13% for 53 coordination numbers. No formation energy or thermal conductivity was compared.", "properties": {"density": {"bar": "met", "least_change_taken_as_resolved": "12%"}, "Young's modulus": {"bar": "missed, with an error in a change of 21% (23% among films), against a bar of 11% and 64% for predicting no change", "least_change_taken_as_resolved": "26%"}, "refractive index": {"bar": "missed, with an error in a change of 4.1% among films, against a bar of 3.5% and 19% for predicting no change", "least_change_taken_as_resolved": "7%"}, "dielectric constant κ": {"bar": "missed, with an error in a change of 37% (45% among films), against a bar of 15% and 90% for predicting no change", "least_change_taken_as_resolved": "57%"}, "Tauc gap": {"bar": "missed, with an error in a change of 23%, against a bar of 9% and 39% for predicting no change", "least_change_taken_as_resolved": "26%"}, "mean bond length": {"bar": "missed, with an error in a change of 2.7% among films, against a bar of 2% and 22% for predicting no change", "least_change_taken_as_resolved": "4%"}, "mean coordination number": {"bar": "missed, with an error in a change of 13% (15% among films), against a bar of 10% and 69% for predicting no change", "least_change_taken_as_resolved": "17%"}}}, "atoms_in_the_cell": {"Hf": 16, "O": 67, "Si": 11, "Y": 2, "Zr": 5}, "density_g_per_cm3": 6.383, "youngs_modulus_gpa": 125.454, "mean_coordination": 5.676, "mean_bond_length_angstrom": 2.025, "formation_energy_ev_per_atom": -3.471, "bulk_modulus_gpa": 108.586, "shear_modulus_gpa": 47.977, "failures": [], "structure_from_the_learned_potential": {"cubic_cell_side_angstrom": 10.845, "positions_angstrom": {"Hf": [[0.157, 5.413, 6.62], [10.566, 2.696, 3.932], [7.549, 5.035, 1.384], [7.939, 4.996, 4.475], [3.877, 0.003, 0.264], [0.004, 4.708, 1.604], [1.384, 8.024, 1.304], [0.481, 8.699, 6.608], [10.097, 0.69, 1.401], [3.357, 5.0, 7.908], [0.477, 0.418, 8.935], [8.984, 3.184, 9.86], [9.47, 10.434, 4.78], [6.908, 1.184, 0.745], [4.083, 8.32, 2.982], [1.803, 0.025, 3.542]], "O": [[7.702, 4.841, 6.559], [9.457, 9.108, 6.172], [0.272, 10.772, 10.768], [1.295, 2.118, 7.454], [0.81, 9.634, 2.23], [6.187, 1.906, 2.664], [8.084, 7.122, 1.928], [2.496, 0.785, 9.482], [2.015, 4.593, 6.084], [9.996, 3.772, 7.902], [1.573, 5.369, 0.561], [5.909, 9.034, 3.703], [3.608, 3.887, 4.202], [3.504, 4.254, 9.832], [6.647, 1.032, 9.563], [0.896, 4.513, 3.458], [7.509, 9.689, 8.437], [8.777, 7.894, 9.869], [3.764, 4.297, 1.595], [1.853, 9.955, 7.746], [7.33, 2.93, 4.896], [8.238, 10.552, 1.438], [8.961, 6.692, 4.458], [3.805, 0.662, 6.949], [10.473, 9.408, 8.513], [6.558, 4.961, 3.076], [5.501, 7.645, 1.585], [9.031, 8.974, 3.297], [7.026, 1.021, 6.931], [6.173, 5.613, 0.036], [9.634, 1.525, 5.537], [4.266, 10.024, 9.271], [10.666, 6.906, 2.273], [7.41, 7.066, 7.897], [3.873, 7.102, 4.651], [0.088, 2.685, 1.799], [10.611, 0.636, 3.36], [6.099, 8.051, 9.973], [3.499, 6.822, 7.185], [8.723, 2.043, 2.864], [7.527, 3.312, 8.533], [0.226, 2.528, 9.765], [3.177, 9.145, 1.224], [2.921, 1.041, 2.035], [5.504, 5.243, 8.29], [5.007, 8.86, 6.47], [5.849, 6.361, 5.947], [1.32, 4.741, 8.4], [3.774, 6.597, 10.794], [4.138, 3.324, 7.305], [9.129, 1.124, 8.351], [0.915, 6.929, 5.577], [8.879, 1.586, 0.113], [2.543, 6.95, 2.612], [9.363, 4.804, 0.154], [9.112, 4.605, 2.791], [10.558, 6.987, 7.929], [9.849, 4.136, 5.378], [3.386, 9.804, 4.082], [4.288, 1.522, 4.499], [1.535, 1.915, 4.509], [5.713, 10.331, 1.094], [0.532, 7.769, 10.388], [0.733, 9.984, 5.116], [4.833, 1.863, 0.436], [7.157, 3.297, 0.349], [7.447, 0.272, 4.349]], "Si": [[5.353, 6.99, 0.101], [3.228, 10.728, 8.254], [7.581, 0.451, 8.351], [10.281, 7.964, 9.254], [7.407, 8.201, 9.028], [0.663, 3.252, 8.398], [7.418, 1.783, 3.742], [6.616, 5.816, 7.276], [3.149, 5.093, 0.341], [9.305, 7.379, 3.04], [4.57, 7.393, 6.107]], "Y": [[5.564, 3.279, 9.535], [5.38, 10.635, 5.418]], "Zr": [[7.076, 9.019, 2.141], [4.179, 2.54, 2.61], [2.464, 5.514, 4.194], [8.429, 2.722, 6.72], [3.068, 2.429, 5.841]]}}, "structure_relaxed_by_dft": {"cubic_cell_side_angstrom": 10.821, "positions_angstrom": {"Hf": [[0.142, 5.387, 6.591], [10.537, 2.694, 3.922], [7.533, 5.016, 1.378], [7.89, 4.986, 4.469], [3.865, 0.02, 0.271], [10.817, 4.697, 1.604], [1.374, 8.017, 1.292], [0.505, 8.666, 6.582], [10.088, 0.664, 1.402], [3.344, 4.991, 7.889], [0.475, 0.418, 8.898], [8.965, 3.172, 9.845], [9.456, 10.408, 4.774], [6.909, 1.182, 0.748], [4.069, 8.318, 2.97], [1.799, 0.036, 3.531]], "O": [[7.692, 4.823, 6.556], [9.452, 9.072, 6.157], [0.28, 10.738, 10.724], [1.289, 2.114, 7.441], [0.784, 9.644, 2.204], [6.173, 1.902, 2.654], [8.058, 7.093, 1.938], [2.5, 0.788, 9.457], [2.004, 4.567, 6.081], [9.973, 3.763, 7.887], [1.558, 5.371, 0.562], [5.89, 9.007, 3.714], [3.593, 3.889, 4.211], [3.484, 4.245, 9.813], [6.629, 1.022, 9.548], [0.878, 4.51, 3.465], [7.51, 9.667, 8.412], [8.771, 7.876, 9.855], [3.747, 4.317, 1.605], [1.866, 9.917, 7.72], [7.315, 2.923, 4.881], [8.227, 10.516, 1.434], [8.946, 6.665, 4.463], [3.798, 0.664, 6.93], [10.461, 9.38, 8.475], [6.516, 4.934, 3.06], [5.483, 7.63, 1.584], [9.01, 8.955, 3.298], [7.016, 1.021, 6.909], [6.152, 5.596, 0.037], [9.621, 1.518, 5.533], [4.273, 9.998, 9.262], [10.642, 6.898, 2.267], [7.405, 7.048, 7.882], [3.88, 7.091, 4.626], [0.088, 2.678, 1.795], [10.588, 0.643, 3.363], [6.093, 8.037, 9.954], [3.477, 6.811, 7.152], [8.703, 2.034, 2.841], [7.505, 3.295, 8.518], [0.226, 2.523, 9.759], [3.153, 9.138, 1.223], [2.916, 1.046, 2.025], [5.479, 5.24, 8.271], [5.001, 8.844, 6.47], [5.845, 6.343, 5.927], [1.312, 4.743, 8.393], [3.754, 6.599, 10.757], [4.136, 3.31, 7.307], [9.116, 1.123, 8.341], [0.93, 6.893, 5.54], [8.87, 1.562, 0.11], [2.522, 6.952, 2.608], [9.342, 4.801, 0.16], [9.078, 4.589, 2.795], [10.538, 6.955, 7.899], [9.809, 4.118, 5.367], [3.379, 9.793, 4.084], [4.278, 1.524, 4.476], [1.533, 1.914, 4.496], [5.691, 10.311, 1.11], [0.557, 7.746, 10.343], [0.744, 9.951, 5.096], [4.828, 1.869, 0.439], [7.156, 3.28, 0.344], [7.438, 0.262, 4.329]], "Si": [[5.337, 6.979, 0.099], [3.235, 10.694, 8.238], [7.567, 0.451, 8.333], [10.27, 7.939, 9.22], [7.401, 8.184, 9.01], [0.666, 3.251, 8.394], [7.402, 1.776, 3.728], [6.604, 5.801, 7.266], [3.131, 5.094, 0.339], [9.283, 7.36, 3.044], [4.565, 7.382, 6.087]], "Y": [[5.54, 3.263, 9.512], [5.369, 10.615, 5.399]], "Zr": [[7.06, 9.004, 2.15], [4.171, 2.554, 2.61], [2.444, 5.527, 4.189], [8.41, 2.72, 6.704], [3.061, 2.43, 5.837]]}}, "run_times": ["melt and quench on the learned potential PET-MAD-S 1.6 (with VASP's single points, to correct its pressure), 6 runs (98 to 101 atoms): 6,835 to 7,837 s each on 4 vCPUs (AMD EPYC).", "r²SCAN+rVV10 relaxation in VASP, 6 runs (98 to 101 atoms): 371 to 627 s each on 16 vCPUs (AMD EPYC, Intel Xeon).", "r²SCAN response to a field in VASP, 4 runs (98 to 100 atoms): 738 to 2,245 s each on 16 vCPUs (AMD EPYC, Intel Xeon).", "r²SCAN+rVV10 force constants in VASP, 4 runs (98 to 100 atoms): 590 to 827 s each on 16 vCPUs (AMD EPYC, Intel Xeon).", "r²SCAN+rVV10 elastic constants in VASP, 6 runs (98 to 101 atoms): 963 to 1,398 s each on 16 vCPUs (AMD EPYC).", "HSE06 levels in VASP, 4 runs (98 to 100 atoms): 136 to 272 s each on 16 vCPUs (AMD EPYC, Intel Xeon).", "r²SCAN optical spectrum in VASP, 4 runs (98 to 100 atoms): 583 to 840 s each on 16 vCPUs (AMD EPYC)."]}